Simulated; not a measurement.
{"formula": "Ca12Bi4PN3", "space_group": "Im-3m", "property": "refractive index and optical absorption", "method": {"name": "r²SCAN+rVV10 by independent particles, moved to HSE06's gap, without excitons, local fields, phonons or spin–orbit coupling", "program": "dft", "known_error": "In our test on PbTe, whose gap spin–orbit coupling nearly closes, this method falsely made it a solar cell of 28% efficiency."}, "notes": ["The onsets share the error of HSE06's gap. In our tests on 56 compounds of Tl, Pb or Bi, HSE06 without spin–orbit coupling missed the measured gap by 0.5 eV on average, and was usually too wide.", "The remaining notes are on the crystal's structure and ground state.", "The ground state's two gaps alone don't show whether spin–orbit coupling has inverted the bands.", "Without spin–orbit coupling, the gap in r²SCAN+rVV10 of a compound of Pb, Bi or Po can be far wider than the real one, as it is in PbTe and Bi₂Te₃.", "With spin–orbit coupling a gap in r²SCAN+rVV10 is usually too narrow, unless the bands are inverted, so it needn't be nearer the real one than the gap without."], "caution": "Some of these results are doubtful; see the notes after them.", "values": {"refractive_index_at_long_wavelengths": 3.14, "electronic_permittivity": 9.83, "refractive_index_at_589_nm": 3.49, "abbe_number": null, "onset_of_direct_absorption_at_1_per_μm_eV": 0.95, "onset_above_band_gap_eV": 0.03, "onset_of_direct_absorption_at_10_per_μm_eV": 1.9, "direct_absorption_at_589_nm_per_μm": 15, "efficiency_of_an_ideal_solar_cell_0.5_μm_thick_by_direct_absorption_percent": 29.3}, "structure": {"cell": {"a": 9.985}, "sites": [["Ca", "12d", 0.25, 0, 0.5], ["Ca", "12e", 0.2666, 0, 0], ["Bi", "8c", 0.25, 0.25, 0.25], ["P", "2a", 0, 0, 0], ["N", "6b", 0, 0.5, 0.5]], "relaxed_in": "r²SCAN+rVV10", "starting_structure": "a calculated one from the Alexandria database"}, "ground_state": {"method": "r²SCAN+rVV10", "program": "dft", "energy_above_hull_meV_per_atom": 30, "magnetic_order": "none"}, "notes_on_the_results": {"notes": ["Spin–orbit coupling takes much of HSE06's gap, so this spectrum, which lacks it, may be far from the real one.", "Every transition is moved up by 0.29 eV, which makes the least direct gap 0.92 eV, as in HSE06. That is also its band gap.", "The transition across r²SCAN+rVV10's least direct gap, at Γ, is allowed: its Kane energy 2|p|²/m is 1.79 eV, as a mean over polarisations. Several states lie at each end, and the Kane energy is summed over those at one end.", "Up to 8 eV, the mean ε₂, smoothed, has a peak of 16 at 4.7 eV.", "Light of 589 nm lies above the direct gap, so the index there is the real part of a complex one, which we haven't tested and which can change fast with the wavelength. The index doesn't rise from 656 nm to 486, where it is 3.50 and 3.49, so it has no Abbe number.", "Sunlight (AM1.5G) offers 52.0 mA/cm² above the band gap of 0.92 eV, of which a film 500 nm thick on a mirror, with no reflection at its front, absorbs 50.1. With only the radiative loss of a perfect absorber with that gap, a film's efficiency would be 29.3%.", "Spin–orbit coupling, which is left out, narrows the band gap by 0.40 eV, and may move the onsets by as much. A solar cell's efficiency could be far from this one.", "Spin–orbit coupling may invert these bands, which would make this spectrum's edge false."]}, "run_times": {"this_property": ["HSE06 single point (20 atoms, 32 k-points): 41 s on 16 vCPUs (AMD EPYC).", "r²SCAN+rVV10 single point with independent-particle optics, 2 runs (20 atoms, 4×4×4 k-mesh): 49 s (1 k-point for the optics, 90 empty bands) and 8.8 min (151 empty bands) on 4 vCPUs (AMD EPYC).", "Together these used 49 vCPU-minutes."]}}